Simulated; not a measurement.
{"formula": "MgCu3", "space_group": "P6_3/mmc", "property": "relaxed structure and formation energy", "method": {"name": "r²SCAN", "program": "dft", "known_error": "On alloys and other crystals with few anions or none in our tests, it missed measured formation enthalpies by 0.05 eV per atom and volumes by 1.5% on average. Its competing phases and elements may have used any of our builds. Put on one zero, their energies agreed within 0.13 meV per atom in nine of ten, but about one magnetic run in fifty ended in another state."}, "notes": ["A learned potential took the relaxation's first steps, and DFT finished it. No distortion of lower symmetry was looked for, except any that an order of spins or orbitals brings, so the crystal may be unstable against one.", "The hull is built from a list of measured and predicted phases of these elements, in the same method. Most of those were relaxed by a learned potential and then loosely by DFT, which in a few left the potential's cell as it was.", "In our tests the cohesive energies of 22 transition metals missed by 0.4 eV per atom on average, and a compound carries its elements' errors in proportion.", "The states at the Fermi level are averaged over about 0.1 eV.", "The formation energy is relative to hcp Mg and fcc Cu."], "values": {"formation_energy_eV_per_atom": -0.037, "energy_above_hull_meV_per_atom": 57, "cohesive_energy_eV_per_atom": 3.39, "band_gap_eV": 0.0, "states_at_fermi_level_per_eV_per_atom": 0.25, "unenhanced_sommerfeld_coefficient_mJ_per_K2_per_mol_of_atoms": 0.58, "density_g_per_cm3": 6.87, "volume_Å3_per_atom": 12.98, "magnetic_order": "none", "dimensions_of_bonding": 3, "is_polar": false, "nearest_neighbours_Å": {"Cu–Cu": 2.54, "Mg–Cu": 2.65}, "neighbours": {"Mg": "12 Cu (6 at 2.65 and 6 at 2.67 Å) [anticuboctahedron]", "Cu": "8 Cu (2 at 2.54, 4 at 2.59 and 2 at 2.75 Å) and 4 Mg (2 at 2.65 and 2 at 2.67 Å) [anticuboctahedron]"}, "shortest_distances_of_other_pairs_Å": {"Mg–Mg": 3.73}, "lowest_mixture_of_other_formulas": [{"formula": "MgCu2", "space_group": "Fd-3m", "share_of_atoms": 0.75, "formation_energy_eV_per_atom": -0.126, "structure_is_from": "the Materials Project"}, {"formula": "Cu", "share_of_atoms": 0.25}], "energy_above_that_mixture_meV_per_atom": 57}, "structure": {"cell": {"a": 5.291, "c": 4.284}, "sites": [["Mg", "2c", "1/3", "2/3", 0.25], ["Cu", "6h", 0.8402, 0.6804, 0.25]], "relaxed_in": "r²SCAN", "before_relaxation": {"source": "a calculated one from the Alexandria database", "space_group": "P6_3/mmc", "cell": {"a": 5.34, "c": 4.351}, "sites": [["Mg", "2c", "1/3", "2/3", 0.25], ["Cu", "6h", 0.8396, 0.6792, 0.25]]}}, "notes_on_the_results": {"notes": ["Another structure of this formula, one built by analogy with a form of MgAu₃, in space group Cmcm, lies 1 meV per atom above the crystal, which counts as a tie, and has nearly the same volume.", "The relaxed crystal is itself among the listed phases, one built by analogy with a form of MgAu₃.", "No lower state came from starting with parallel spins."]}, "run_times": {"relaxation_and_ground_state": ["The learned potential PET-MAD, first guess at the structure, which DFT may not use (8 atoms): 13 s on 4 vCPUs (Intel Xeon).", "r²SCAN single point, 5 runs (8 atoms): from 5 s (150 k-points, spin-polarised) to 11 s (392 k-points, spin-polarised, light settings) on 4 vCPUs (AMD EPYC), summing to 41 s.", "r²SCAN relaxation (8 atoms, 441 k-points, 7 steps): 9 s on 4 vCPUs (AMD EPYC).", "r²SCAN relaxation (8 atoms, 1,200 k-points, 4 steps): 8 s on 16 vCPUs (AMD EPYC).", "r²SCAN single point with band energies (8 atoms, 576 k-points, bands at 182 k-points): 15 s on 4 vCPUs (AMD EPYC).", "Together these used 7.3 vCPU-minutes."]}}